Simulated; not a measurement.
{"material": "amorphous Si₇₅C₁₈N₇ at 2.169 g/cm³", "family": "covalent amorphous films", "design": {"base": "Si", "second": "C", "second_percent": 18, "third": "N", "third_percent": 7, "fourth": null, "fourth_percent": 0, "packing": 88}, "nominal_atomic_percent": {"C": 18.0, "N": 7.0, "Si": 75.0}, "method": "One cell of this glass, which learned potentials quenched from the melt and DFT then relaxed. One cell's values scatter about the glass's. Springs hindered gas molecules from forming while it was hot, and where there is Si they also hinder any O from bonding to C or H. The density is an input. So fast a quench leaves far more dangling bonds than a real film has, and the composition may really crystallise or unmix. VASP then calculated the cells in r²SCAN+rVV10 at one k-point, without spin. A cell counts as relaxed if no force is over 0.15 eV/Å. A learned potential proposes how the ions follow a strain or a field, and directions in which it slides are pinned. That can leave one cell's modulus a fifth too high. The moduli are Voigt's averages, an upper bound. Neighbours are counted within 0.4 Å of the sum of their covalent radii but not across four-membered rings, and their means are over the atoms other than hydrogen. The mean bond length averages each kind of bond's median, and leaves out bonds to hydrogen. The formation energy is from the elements' crystals and molecules, whose runs had their own cutoff and k-meshes, with no correction. The electrons' responses are plain r²SCAN's. The spectrum is of independent electrons on a finer mesh, with the empty bands raised by HSE06's shift. The index is at 633 nm, from ε∞ in a finite field, with that spectrum's dispersion. A defect's absorption can pull a cell's index below √ε∞.", "check_against_measurements": {"summary": "Against measurements on deposited films, at their measured densities, this method's mean error, and its root-mean-square error in a change, were: Young's modulus 15% high and 31% (9 cases, and 4 with no value); index 31% high and 76% (10 cases, and 7 with no value); dielectric constant κ 4% low and 23% (13 cases, and 1 with no value). Over amorphous materials of all sorts, they were 1% high and 2% for 50 bond lengths, and 1% high and 13% for 53 coordination numbers. The index did no better than predicting no change. No formation energy or thermal conductivity was compared.", "properties": {"Young's modulus": {"bar": "missed, with an error in a change of 31%, against a bar of 22% and 143% for predicting no change", "least_change_taken_as_resolved": "37%"}, "dielectric constant κ": {"bar": "missed, with an error in a change of 23%, against a bar of 15% and 40% for predicting no change", "least_change_taken_as_resolved": "27%"}, "mean bond length": {"bar": "missed, with an error in a change of 2.7% among films, against a bar of 2% and 22% for predicting no change", "least_change_taken_as_resolved": "4%"}, "mean coordination number": {"bar": "missed, with an error in a change of 13% (15% among films), against a bar of 10% and 69% for predicting no change", "least_change_taken_as_resolved": "17%"}}, "failed": {"refractive index": "an error in a change of 76%, against a bar of 3.5% and 18% for predicting no change"}}, "atoms_in_the_cell": {"C": 18, "N": 8, "Si": 76}, "density_g_per_cm3": 2.169, "youngs_modulus_gpa": 109.17, "mean_coordination": 3.667, "mean_bond_length_angstrom": 2.155, "formation_energy_ev_per_atom": 0.245, "pressure_gpa": -2.418, "bulk_modulus_gpa": 70.966, "shear_modulus_gpa": 43.893, "failures": [], "structure_from_the_learned_potential": {"cubic_cell_side_angstrom": 12.354, "positions_angstrom": {"C": [[11.836, 1.716, 0.906], [2.385, 2.729, 0.756], [3.788, 6.606, 0.243], [2.113, 11.399, 0.966], [2.642, 5.85, 0.366], [5.581, 8.384, 7.073], [6.641, 8.548, 9.931], [2.869, 1.479, 1.141], [3.369, 4.138, 8.604], [4.12, 6.902, 8.985], [4.841, 8.85, 6.099], [2.102, 4.319, 9.06], [4.196, 9.365, 5.081], [1.72, 10.994, 2.248], [2.963, 11.485, 7.199], [2.811, 7.14, 9.245], [1.652, 11.766, 7.511], [2.569, 0.29, 0.425]], "N": [[3.637, 4.642, 2.874], [0.83, 9.385, 9.172], [0.069, 9.636, 0.38], [2.525, 9.011, 11.477], [1.386, 11.384, 10.658], [3.814, 0.088, 9.998], [1.489, 1.808, 10.566], [3.898, 9.658, 9.158]], "Si": [[6.747, 5.266, 1.795], [5.115, 8.457, 8.852], [10.126, 2.016, 0.035], [3.721, 1.194, 2.742], [8.063, 7.477, 9.097], [7.552, 10.234, 9.915], [6.236, 4.284, 6.843], [0.443, 0.963, 4.243], [2.379, 0.371, 10.944], [7.317, 11.863, 6.257], [9.88, 4.013, 2.824], [11.539, 0.271, 2.272], [6.104, 2.481, 11.365], [1.021, 3.245, 3.882], [6.147, 4.688, 10.55], [4.361, 8.081, 3.591], [7.438, 5.834, 5.444], [0.691, 11.137, 9.109], [2.434, 8.889, 9.719], [5.5, 0.452, 5.144], [1.49, 10.294, 11.996], [4.734, 2.638, 5.882], [0.863, 5.563, 4.105], [11.205, 6.687, 4.576], [1.414, 2.571, 8.985], [10.97, 0.005, 9.004], [6.541, 2.75, 1.497], [9.635, 4.84, 5.012], [8.186, 8.978, 0.645], [8.176, 11.131, 12.067], [7.589, 1.5, 9.697], [3.402, 3.19, 3.92], [2.291, 12.005, 3.687], [6.587, 6.993, 3.512], [9.599, 9.26, 9.033], [5.962, 0.747, 2.795], [11.874, 8.13, 12.016], [8.364, 5.102, 9.779], [9.848, 2.897, 6.6], [9.328, 0.347, 3.158], [9.443, 0.4, 10.827], [1.038, 6.294, 11.858], [4.853, 5.215, 8.626], [3.929, 8.403, 12.344], [8.752, 2.202, 1.903], [9.226, 0.739, 5.57], [0.323, 0.278, 6.469], [12.038, 4.486, 12.144], [11.986, 3.375, 1.941], [11.634, 6.394, 8.568], [9.03, 5.411, 1.171], [1.409, 5.96, 9.511], [7.588, 11.416, 2.111], [2.805, 4.358, 1.389], [4.879, 1.423, 9.669], [8.085, 3.368, 8.143], [10.0, 7.537, 0.928], [11.562, 7.634, 6.645], [10.601, 8.5, 2.99], [3.07, 6.11, 3.8], [4.129, 11.298, 8.702], [11.767, 1.97, 7.883], [9.776, 4.289, 11.596], [10.111, 9.449, 6.734], [6.266, 8.249, 11.769], [10.636, 11.678, 6.789], [6.541, 11.886, 8.506], [8.084, 9.633, 5.592], [5.572, 6.086, 12.347], [3.566, 2.402, 7.94], [8.143, 9.038, 3.183], [12.283, 10.286, 2.014], [3.655, 11.207, 5.41], [7.318, 7.757, 6.815], [0.848, 2.504, 12.053], [11.735, 8.456, 9.678]]}}, "structure_relaxed_by_dft": {"cubic_cell_side_angstrom": 12.354, "positions_angstrom": {"C": [[11.829, 1.704, 0.908], [2.427, 2.732, 0.731], [3.799, 6.603, 0.252], [2.14, 11.377, 0.991], [2.636, 5.869, 0.419], [5.566, 8.403, 7.037], [6.621, 8.523, 9.887], [2.89, 1.469, 1.161], [3.387, 4.102, 8.639], [4.103, 6.905, 8.997], [4.871, 8.866, 6.03], [2.097, 4.268, 9.072], [4.247, 9.396, 4.996], [1.695, 10.995, 2.268], [3.011, 11.503, 7.172], [2.779, 7.134, 9.249], [1.69, 11.759, 7.494], [2.584, 0.291, 0.454]], "N": [[3.657, 4.625, 2.894], [0.828, 9.404, 9.168], [0.09, 9.622, 0.383], [2.57, 9.03, 11.489], [1.388, 11.382, 10.68], [3.822, 0.076, 10.026], [1.489, 1.782, 10.554], [3.886, 9.666, 9.145]], "Si": [[6.801, 5.287, 1.784], [5.081, 8.441, 8.816], [10.11, 1.997, 0.043], [3.717, 1.197, 2.77], [8.048, 7.463, 9.06], [7.529, 10.224, 9.933], [6.232, 4.312, 6.856], [0.396, 0.956, 4.256], [2.387, 0.362, 10.973], [7.325, 11.876, 6.266], [9.897, 4.037, 2.831], [11.502, 0.26, 2.266], [6.105, 2.51, 11.409], [0.996, 3.211, 3.892], [6.158, 4.706, 10.573], [4.326, 8.105, 3.464], [7.411, 5.867, 5.424], [0.711, 11.166, 9.116], [2.436, 8.885, 9.723], [5.536, 0.501, 5.147], [1.508, 10.29, 12.011], [4.741, 2.643, 5.908], [0.866, 5.516, 4.288], [11.22, 6.7, 4.536], [1.396, 2.545, 8.982], [10.963, 0.007, 9.037], [6.562, 2.806, 1.542], [9.624, 4.876, 5.009], [8.207, 8.886, 0.599], [8.148, 11.073, 12.108], [7.584, 1.495, 9.703], [3.389, 3.184, 3.948], [2.274, 12.019, 3.697], [6.576, 7.002, 3.458], [9.583, 9.252, 9.053], [5.961, 0.825, 2.821], [11.896, 8.125, 12.007], [8.371, 5.099, 9.772], [9.848, 2.891, 6.594], [9.284, 0.338, 3.158], [9.427, 0.351, 10.876], [1.04, 6.296, 11.878], [4.841, 5.217, 8.675], [3.953, 8.406, 12.351], [8.765, 2.225, 1.93], [9.225, 0.743, 5.565], [0.328, 0.252, 6.467], [12.064, 4.467, 12.145], [11.988, 3.354, 1.946], [11.683, 6.459, 8.567], [9.069, 5.411, 1.158], [1.428, 5.913, 9.542], [7.468, 11.43, 2.174], [2.872, 4.333, 1.367], [4.877, 1.425, 9.745], [8.067, 3.354, 8.137], [10.032, 7.505, 0.88], [11.488, 7.62, 6.629], [10.56, 8.493, 2.962], [2.943, 6.14, 3.6], [4.143, 11.303, 8.699], [11.745, 1.954, 7.903], [9.792, 4.269, 11.599], [10.064, 9.458, 6.746], [6.288, 8.224, 11.725], [10.623, 11.678, 6.824], [6.544, 11.866, 8.507], [8.089, 9.672, 5.494], [5.59, 6.095, 0.012], [3.594, 2.386, 7.961], [8.088, 9.055, 3.08], [12.281, 10.28, 2.015], [3.716, 11.247, 5.366], [7.335, 7.823, 6.771], [0.872, 2.474, 12.056], [11.728, 8.502, 9.699]]}}, "run_times": ["melt and quenches on learned NEPs in LAMMPS, and an anneal on PET-MAD-S 1.6, 6 runs (98 to 102 atoms): 4,151 to 4,484 s each on 4 vCPUs (AMD EPYC).", "r²SCAN+rVV10 relaxation in VASP, 5 runs (98 to 102 atoms): 490 to 1,772 s each on 16 vCPUs (AMD EPYC).", "r²SCAN response to a field in VASP, with no result, 2 runs: 108 to 142 s each on 16 vCPUs (AMD EPYC).", "r²SCAN+rVV10 elastic constants in VASP, 5 runs (98 to 102 atoms): 1,219 to 2,018 s each on 16 vCPUs (AMD EPYC).", "HSE06 levels in VASP, 3 runs (98 to 102 atoms): 95 to 710 s each on 16 vCPUs (AMD EPYC).", "r²SCAN optical spectrum in VASP, 3 runs (98 to 102 atoms): 816 to 1,158 s each on 16 vCPUs (AMD EPYC).", "r²SCAN response to a field in VASP (102 atoms): 3,280 s on 16 vCPUs (AMD EPYC).", "r²SCAN+rVV10 force constants in VASP (102 atoms): 799 s on 16 vCPUs (AMD EPYC)."]}